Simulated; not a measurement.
{"formula": "KAgHfTe2Se", "space_group": "P2_1/m", "property": "point defect", "of": {"defect": "Se vacancy"}, "method": {"name": "r²SCAN+rVV10 supercell at one k-point, searched from several starting structures in PBEsol, corrected for its size, and set against HSE06's band edges", "program": "VASP 6.6.1, with our DFT code for the band edges and the permittivity, and pydefect 0.10.1 for the correction", "known_error": "Seven anion vacancies' levels were 0.6 eV from measured ones on average; formation energies were 0.5 eV off for Schottky and Frenkel pairs, nearly all in halides, and a like calculation of neutral oxygen vacancies was 0.8 eV off."}, "notes": ["Charges from +2 to 0 were calculated, in a supercell of 48 atoms whose images lie 10.9 Å apart. There, at one mean-value k-point, away from Γ, VASP relaxed seven defect structures with PBEsol, and then, with r²SCAN+rVV10, the best at each charge that the defect held. A relaxation stops, often at its first step in the second functional, once it is predicted to gain under 4 meV more in the first or 8 meV in the second, and that gain is counted. One that runs out of steps may have up to 50 meV left. The size correction (after Kumagai and Oba) uses a static permittivity of 9 to 25 by axis, from our DFT code's perturbation theory with r²SCAN. That functional gives this crystal a direct gap of only 0.35 eV, so the permittivity is a rough one, from a coarse k-mesh that avoids the points of high symmetry.", "The remaining notes are on the crystal's structure and ground state.", "r²SCAN+rVV10 puts Cu's and Ag's filled d levels too high, so such a compound's gap is typically 0.6 to 1.1 eV too narrow, and can close."], "caution": "Some of these results are doubtful; see the notes after them.", "structure": {"cell": {"a": 8.557, "b": 4.096, "c": 10.297, "beta": 109.94}, "sites": [["K", "2e", 0.2404, 0.25, 0.2254], ["Ag", "2e", 0.4261, 0.25, 0.8989], ["Hf", "2e", 0.8219, 0.25, 0.3454], ["Te", "2e", 0.4067, 0.25, 0.6268], ["Te", "2e", 0.7803, 0.25, 0.0597], ["Se", "2e", 0.9594, 0.25, 0.627]], "relaxed_in": "r²SCAN+rVV10", "starting_structure": "a calculated one from the Open Quantum Materials Database"}, "values": {"host_band_gap_eV": 0.62, "stable_charges": null, "transition_levels": [{"charges": "+2/+1", "above_valence_band_eV": null, "below_conduction_band_eV": null}], "formation_energy_with_fermi_level_at_valence_band_top_eV": {"+2": 1.74, "+1": null}, "formation_energy_with_fermi_level_in_mid_gap_eV": 2.37, "growth_for_these_energies": {"favours_the_defect": "most", "chemical_potentials_from_elements_at_0_K_eV": {"Se": -1.63}, "in_equilibrium_with": ["elemental Ag", "solid KAgHfTe₃ from OQMD", "solid KHf₂Se₄ from our own calculations", "solid K₂HfTe₃ from OQMD"]}, "opposite_growth": {"chemical_potentials_from_elements_at_0_K_eV": {"Se": -0.68}, "in_equilibrium_with": ["solid HfSe₂ from the Materials Project", "solid K₂Te₅ (structure by analogy)", "solid K₂Te₃ from the Materials Project", "solid K₄Ag₁₈Te₁₁ from the Materials Project"], "adds_to_formation_energy_eV": 0.95}}, "ground_state": {"method": "r²SCAN+rVV10", "program": "our DFT code", "energy_above_hull_meV_per_atom": 0, "magnetic_order": "none"}, "notes_on_the_results": {"notes": ["Aligned by the mean electrostatic potential, HSE06's valence-band top lies 0.20 eV below r²SCAN+rVV10's, and its conduction-band bottom 0.16 eV above r²SCAN+rVV10's, whose gap is 0.27 eV with the supercell's settings. These values leave out spin–orbit coupling, which narrows the ground state's gap by 0.04 eV. Unless it is said below, a deep level stays put while those edges move, so its depth changes by that edge's shift.", "The level (+2/+1) isn't settled: at a charge of +1, the search for a trapped electron found only one that has at most a quarter of its orbital on any one atom, and whose depth this method can't give. Such a carrier can still be a small polaron that one atom shares with its neighbours. By r²SCAN or r²SCAN+rVV10, with the self-interaction taken out, most that we examined had over two thirds of their orbital on seven atoms. Whatever that state's energy, the charges +2 and 0 cross 0.47 eV above the valence-band top and 0.15 eV below the conduction-band bottom.", "At a charge of +2, its 3 nearest Hf (at first 2.73 Å away) move about 0.35 Å outwards. At a charge of 0, its 3 nearest Hf (at first 2.73 Å away) move by under 0.05 Å on average.", "No run was made at a negative charge, since the search stops where PBEsol shows no level of the defect's own for more electrons, so such a state isn't ruled out.", "These further numbers aren't settled. At a charge of +1 the search for a trapped electron found one that is bound by 0.34 eV, but only 23% of it lies on its leading atom. The distortion that traps the electron costs 0.17 eV, so that its light would peak at 0.11 eV.", "With the Fermi level at the conduction-band bottom, Te on Se's site and a distant vacancy of Te together cost 1.2 eV less, so there this vacancy may turn into such a pair. Whether a charge more negative than +1 is stable isn't known, since that turns on an energy that this method can't give.", "These numbers aren't settled, and are only for information. The charges that came out stable are +2 and 0. With the Fermi level at the valence-band top, the formation energy came out at 2.23 eV or less at a charge of +1 and 2.69 eV at 0. A bound isn't a run's energy, but that of the next charge with a weakly bound carrier added. Counted from the valence-band top, the runs put the level (+2/0) at 0.47 eV."]}, "run_times": {"this_property": ["Our DFT code, r²SCAN single point, 2 runs (12 atoms): 18 s (32 k-points) and 43 s (120 k-points) on 4 vCPUs (Intel Xeon).", "Our DFT code, r²SCAN single point with band energies, 2 runs (12 atoms, 72 k-points): 15 s (bands at 120 k-points) and 21 s (bands at 37 k-points) on 16 vCPUs.", "Our DFT code, r²SCAN single point with band energies (12 atoms, 70 k-points, bands at 4 k-points): 27 s on 4 vCPUs (Intel Xeon).", "Our DFT code, HSE06 single point with band energies, 2 runs (12 atoms, 48 k-points): 6.0 min (bands at 3 k-points) and 6.5 min (bands at 5 k-points) on 16 vCPUs (Intel Xeon).", "Our DFT code, HSE06 single point (12 atoms, 48 k-points): 2.9 min on 16 vCPUs (Intel Xeon).", "Our DFT code, r²SCAN DFPT permittivity and Born charges with their ground state (12 atoms, 30 k-points): 5.8 min on 16 vCPUs (Intel Xeon).", "Our DFT code, r²SCAN DFPT Γ-point phonons with their ground state (12 atoms, 30 k-points): 23 min on 16 vCPUs (Intel Xeon).", "pydefect, finite-size charge corrections, 9 runs: 2 s each on 4 vCPUs (AMD EPYC), summing to 18 s.", "Its runs, timed or not, include those on the perfect crystal, and any on an element, but not those behind its hull of competing phases."]}}